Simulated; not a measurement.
{"formula": "Ba3SiO5", "space_group": "I4/mcm", "property": "point defect", "of": {"defect": "Ho on Ba's site", "site": ["Ba", "8h", 0.1824, 0.6824, 0]}, "method": {"name": "r²SCAN supercell at one k-point, searched from several starting structures in PBEsol, corrected for its size, and set against HSE06's band edges, with the 4f electrons of Ho held in the core, as many as Ho³⁺ has", "program": "VASP 6.6.1, with our DFT code for the band edges and the permittivity, and pydefect 0.10.1 for the correction", "known_error": "This sort of defect wasn't checked systematically, but donors' levels deeper than 0.1 eV were 0.4 eV from measured ones on average, and anion vacancies' 0.6 eV; any level at which the 4f shell of Ho gains or loses an electron is missing, and so is any charge that needs one; formation energies were 0.5 eV off for Schottky and Frenkel pairs, nearly all in halides, and a like calculation of neutral oxygen vacancies was 0.8 eV off."}, "notes": ["Charges from +1 to −1 were calculated, in a supercell of 72 atoms whose images lie 10.3 Å apart. There, at one mean-value k-point, away from Γ, VASP relaxed nine defect structures with PBEsol, and then, with r²SCAN, the best at each charge that the defect held. A relaxation stops, often at its first step in the second functional, once it is predicted to gain under 4 meV more in the first or 8 meV in the second, and that gain is counted. One that runs out of steps may have up to 50 meV left. The size correction (after Kumagai and Oba) uses a static permittivity of 20 to 28 by axis. Of two sites it is on the one that is lowest at a charge of +1, by 0.79 eV in PBEsol. Its other charges were started only there, and on another site its levels may differ.", "The 4f electrons of Ho are held in the core, so any band edge, level or trapping that they would bring is left out.", "Places off the site weren't searched at a charge of +1, and so small an ion may lie lower at one. Only the nearest neighbours are listed, so longer bonds may be left out. HSE06 often makes so wide a gap too narrow, by a few tenths of an eV or, in the widest, by over 2 eV, so levels may lie further from one edge or both than is given, and one just inside the true gap may be missed. The edges' error also passes into the formation energies of charged states, and of those with a shallow or localised carrier.", "The remaining notes are on the crystal's structure and ground state.", "The gap in r²SCAN is typically 20 to 30% too narrow, by our tests."], "caution": "Some of these results are doubtful; see the notes after them.", "values": {"host_band_gap_eV": 5.01, "stable_charges": [1, 0], "further_charges_may_be_stable": true, "transition_levels": [{"charges": "+1/0", "above_valence_band_eV": null, "below_conduction_band_eV": null}], "formation_energy_with_fermi_level_at_valence_band_top_eV": {"+1": -2.05, "0": null}, "formation_energy_with_fermi_level_in_mid_gap_eV": 0.46, "growth_for_these_energies": {"favours_the_defect": "most", "chemical_potentials_from_elements_at_0_K_eV": {"Ho": -1.94, "Ba": -0.21}, "in_equilibrium_with": ["solid Ba₂SiO₄ from the Materials Project", "solid Ba₃Ho₄O₉ from our own calculations", "solid Ba₃SiO from the Materials Project"]}, "unpaired_electrons_outside_4f_shells": {"+1": 0, "0": 1}}, "structure": {"cell": {"a": 7.299, "c": 11.273}, "sites": [["Ba", "4a", 0, 0, 0.25], ["Ba", "8h", 0.1824, 0.6824, 0], ["Si", "4b", 0, 0.5, 0.25], ["O", "4c", 0, 0, 0], ["O", "16l", 0.1272, 0.6272, 0.3373]], "relaxed_in": "r²SCAN", "starting_structure": "a measured one from the Crystallography Open Database"}, "ground_state": {"method": "r²SCAN", "program": "our DFT code", "energy_above_hull_meV_per_atom": 0, "magnetic_order": "none"}, "notes_on_the_results": {"notes": ["Aligned by the mean electrostatic potential, HSE06's valence-band top lies 0.76 eV below r²SCAN's, and its conduction-band bottom 0.37 eV above r²SCAN's, whose gap is 3.89 eV with the supercell's settings. Unless it is said below, a deep level stays put while those edges move, so its depth changes by that edge's shift.", "It isn't known whether the defect can turn negative.", "At a charge of +1, it has 6 O at 2.21 to 2.39 Å, where Ba had 8 O at 2.67 to 2.94 Å, and lies 0.4 Å off the site, and 3 O atoms have moved 0.6 to 0.7 Å towards the defect's site. At a charge of 0 the defect has the localised electron. 44% of its orbital is on one Ba, with 31% in all on three more Ba nearby. The first Ba's 8 bonds to O, of 2.63 to 3.13 Å, lengthen by between 0.01 and 0.10 Å.", "The following capture's numbers are only for information, and aren't settled, since the energy of one of its two charges isn't. At a charge of 0 the defect can capture a hole from the valence-band top, which frees 4.40 eV. The atoms then move, by 2.1 amu^½ Å in mass-weighted distance, and give 0.61 eV to phonons, so the emission peaks at 3.79 eV. Of that relaxation, 0.37 eV is the correction for the cell's size, mostly for the ions' polarisation beyond it. The motion and its forces are only those within the cell. By the forces that set off that motion, the phonons' mean energy is 51 meV, and so the Huang–Rhys factor is 12. That makes the band 0.42 eV wide at half its height in the cold, and 0.48 eV at 300 K. The two states' parabolas cross 5.9 eV up, which is the classical barrier to capture without light. Any error in HSE06's gap passes into these energies.", "At a charge of 0 the electron is loosely trapped. In our tests such ones came out up to 1.1 eV deeper than in HSE06, so that charge's energy and levels aren't settled.", "These numbers aren't settled, and are only for information. With the Fermi level at the valence-band top, the formation energy came out at 2.35 eV at a charge of 0. A localised carrier's energy is from an orbital of the distorted cell without it, and moves with its band edge from r²SCAN to HSE06. Counted from the valence-band top, the runs put the level (+1/0) at 4.40 eV.", "O₂ is taken as no richer than at 1000 K and 1 bar, and all else is at 0 K. With the Fermi level less than 2.05 eV above the valence-band top its energy is below zero, so it would form until it had pushed the Fermi level back."]}, "run_times": {"this_property": ["Our DFT code, r²SCAN single point (18 atoms, 32 k-points): 8 s on 4 vCPUs (AMD EPYC).", "Our DFT code, HSE06 single point with band energies (18 atoms, 16 k-points, bands at 1 k-point): 31 s on 16 vCPUs (AMD EPYC).", "Our DFT code, r²SCAN single point with band energies (18 atoms, 75 k-points, bands at 4 k-points): 6 s on 4 vCPUs (AMD EPYC).", "Our DFT code, r²SCAN DFPT Γ-point phonons, permittivity and Born charges with their ground state (18 atoms, 32 k-points, 32-point k-mesh for the density and further k-points of its own for the field's response): 26 s on 16 vCPUs (AMD EPYC).", "pydefect, finite-size charge corrections, 16 runs: 2 to 4 s each on 4 vCPUs (Intel Xeon), summing to 45 s.", "Its runs, timed or not, include those on the perfect crystal, and any on an element, but not those behind its hull of competing phases."]}}